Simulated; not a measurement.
{"property": "how strain changes a point defect's energies", "host": "C54 TiSi2", "formula": "TiSi2", "defect": "Be on a site of Ti", "symbol": "Be_Ti", "method": "Plane-wave PAW DFT in our DFT code, in a supercell of 96 sites with 4×4×4 k-points, Methfessel–Paxton smearing of 0.2 eV and the defect's own symmetry, at 0 K and without vibrations, dispersion or spin–orbit coupling. It started on that site and was rattled and relaxed, and no other site was searched. PBEsol relaxed the atoms to 0.005 eV/Å without strain, and to 0.01 at each strain of the series. r²SCAN and RPBE each moved the atoms again, without strain. Each method has its own lattice and elastic constants, and its cutoff's middle is 390 eV in PBEsol, 450 eV in r²SCAN and 390 eV in RPBE. Each relaxed cell was searched for lower electronic states of that symmetry. A strained one starts from the unstrained structure and magnetic order, so another form may come lower under strain. Dipoles come from the stress less the perfect supercell's, averaged over the defect's own symmetry.", "known_error": "On about 4×4×4 k-points the main method (PBEsol, or RPBE in Fe, Co and Ni) missed 63 measured volumes of solutes and vacancies in elemental metals by just over 25% of their mean size on average, with every clear sign right, which narrowly fails a mark that was set beforehand. It was worst in iron and for both vacancies that were checked, whose contractions came out about twice the measured ones. No compound was checked. The series' departures from straight lines depend on the k-mesh, and are unsure.", "definitions": "Strain and stress are positive in tension. The conventional cell's a lies along x and its b in the plane of x and y, and tensors are listed as xx, yy, zz, yz, xz and xy. The elastic dipole is minus the formation energy's slope in the strain, with the atoms' chemical potentials fixed. The relaxation volume is that energy's slope in the pressure, where 1 Å³ is 6.24 meV/GPa. It's the crystal's change of volume at a fixed number of sites. An atom's listed neighbours are only its nearest, and may leave out bonds that are over about a tenth longer. Under biaxial strain the crystal is a film on the named plane with a free face, and under uniaxial stress a bar along the named direction with free sides, both by linear elasticity.", "notes": ["In this host the slopes under biaxial strain or uniaxial stress may depend on the k-mesh. In three of eight repeats on a finer k-mesh in non-cubic metals, a single defect's slope under biaxial strain or uniaxial stress moved by 12 to 17%, while its volume held.", "At a biaxial strain of +2% in PBEsol, the defect may have changed its form, as an atom moved 0.31 Å."], "host_crystal": {"space_group": "Fddd", "a_b_c_Å": {"PBEsol": [4.761, 8.179, 8.499], "r²SCAN": [4.779, 8.228, 8.52], "RPBE": [4.836, 8.321, 8.611]}, "volume_per_atom_Å3": {"PBEsol": 13.79, "r²SCAN": 13.96, "RPBE": 14.44}, "bulk_modulus_GPa": {"PBEsol": 151, "r²SCAN": 147, "RPBE": 133}, "elastic_constants_in_PBEsol_GPa": {"C11": 336, "C12": 31, "C13": 87, "C22": 338, "C23": 27, "C33": 428, "C44": 76, "C55": 111, "C66": 124}}, "structure_in_PBEsol": {"point_group_within_0.04_Å": "2", "in_words": "One Be has 7 Si at 2.45 to 2.66 Å, and lies 0.27 Å from a site of Ti, which in the perfect crystal has 10 neighbours at a mean 2.66 Å.", "nearest_atoms_Å": ["Be 0.00 0.00 0.00", "Si -1.17 0.44 -2.11", "Si 1.17 0.44 2.11", "Si -1.15 -0.97 2.10", "Si 1.15 -0.97 -2.10", "Si 0.00 2.58 0.00", "Si -2.42 1.11 0.02", "Si 2.42 1.11 -0.02"]}, "Bader_charges_and_volumes_in_PBEsol": "Be +1.25 e and 4.4 Å³; the perfect host's Si -0.54 e and 15.6 Å³; the perfect host's Ti +1.08 e and 10.2 Å³", "elastic_dipole_eV": {"PBEsol": [-5.6, -0.9, -1.1, 0.0, 0.9, 0.0], "r²SCAN": [-6.1, 1.0, -1.7, 0.0, 1.3, 0.0], "RPBE": [-5.5, 0.9, -1.8, 0.0, 1.4, 0.0]}, "relaxation_volume_Å3": {"PBEsol": -2.7, "r²SCAN": -2.3, "RPBE": -2.4}, "slopes_of_the_formation_energy": {"meV_per_%_of_biaxial_strain": {"(0 0 1)": {"PBEsol": 62, "r²SCAN": 47, "RPBE": 41}}, "meV_per_%_of_strain_under_uniaxial_stress": {"[1 0 0]": {"PBEsol": 54, "r²SCAN": 59, "RPBE": 52}}}, "agreement_of_the_methods": "Each of the defect's volumes and slopes has 3 methods. Of the 3 that aren't close to zero, they agree on every sign, and their range is a median 14% of the largest size. With PBEsol in VASP at 600 eV, on the same lattice, elastic constants and k-points, the relaxation volume of the defect is -2.8 Å³ against -2.7, which differs by 0% of the host's volume per atom. Its dipole's components change by up to 0.1 eV and its principal values by 0.1, of at most 5.8.", "series_in_PBEsol": {"hydrostatic_pressure": {"volume_change_%": [-1.5, 0.0, 1.5], "pressure_GPa": [2.35, 0.0, -2.19], "defect": {"change_in_formation_energy_meV": [-43, 0, 34], "mean_distance_from_Be_to_its_7_nearest_Si_Å": [2.589, 2.565, 2.563]}}, "biaxial_strain_on_(0 0 1)": {"strain_%": [-2.0, -1.0, 0.0, 1.0, 2.0], "stress_GPa": [-7.89, -3.73, 0.0, 3.33, 6.28], "volume_change_per_unit_strain": 1.73, "defect": {"change_in_formation_energy_meV": [-189, -81, 0, 43, 53], "mean_distance_from_Be_to_its_7_nearest_Si_Å": [2.6, 2.61, 2.565, 2.547, 2.547]}}, "uniaxial_stress_along_[1 0 0]": {"strain_%": [-1.0, 0.0, 1.0], "stress_GPa": [-3.27, 0.0, 3.06], "volume_change_per_unit_strain": 0.73, "defect": {"change_in_formation_energy_meV": [-60, 0, 48], "mean_distance_from_Be_to_its_7_nearest_Si_Å": [2.559, 2.565, 2.574]}}}, "run_times": ["PBEsol relaxation, in our DFT code (96 atoms): 17 s on 32 vCPUs (AMD EPYC).", "PBEsol relaxation and search for lower states of the perfect supercell, in our DFT code (96 atoms): 91 s on 32 vCPUs (AMD EPYC).", "PBEsol relaxation and search for lower states, in our DFT code (96 atoms): 161 s on 32 vCPUs (AMD EPYC).", "PBEsol relaxations and searches for lower states under strain of the perfect supercell, in our DFT code, 3 runs (96 atoms): 197 to 378 s each on 32 vCPUs (AMD EPYC).", "PBEsol relaxations and searches for lower states under strain, in our DFT code, 3 runs (96 atoms): 759 to 2,036 s each on 32 vCPUs (AMD EPYC, Intel Xeon).", "r²SCAN relaxation and search for lower states of the perfect supercell, in our DFT code (96 atoms): 160 s on 32 vCPUs (AMD EPYC).", "r²SCAN relaxation and search for lower states, in our DFT code (96 atoms): 355 s on 32 vCPUs (AMD EPYC).", "RPBE relaxation and search for lower states of the perfect supercell, in our DFT code (96 atoms): 89 s on 32 vCPUs (AMD EPYC).", "RPBE relaxation and search for lower states, in our DFT code (96 atoms): 943 s on 32 vCPUs (Intel Xeon)."]}